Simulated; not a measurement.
{"formula": "La2Mn3RhP4", "space_group": "P-4m2", "property": "relaxed structure and formation energy", "method": {"name": "r²SCAN", "program": "dft", "known_error": "On magnetic metals in our tests, it missed measured formation enthalpies by 0.08 eV per atom and volumes by 2% on average. Its competing phases and elements may have used any of our builds. Put on one zero, their energies agreed within 0.13 meV per atom in nine of ten, but about one magnetic run in fifty ended in another state."}, "notes": ["A learned potential took the relaxation's first steps, and DFT finished it. No distortion of lower symmetry was looked for, except any that an order of spins or orbitals brings, so the crystal may be unstable against one.", "The hull is built from a list of measured and predicted phases of these elements, in the same method. Most of those were relaxed by a learned potential and then loosely by DFT, which in a few left the potential's cell as it was.", "In our tests the cohesive energies of 22 transition metals missed by 0.4 eV per atom on average, and a compound carries its elements' errors in proportion.", "The states at the Fermi level are averaged over about 0.1 eV.", "A label such as Mn1 counts that element's sites, in the structure's order.", "Our list of phases has no other structure of this formula, so none was compared.", "r²SCAN can give a metal moments that are too large, or that the real one lacks, and can choose the wrong order."], "caution": "Some of these results are doubtful; see the notes after them.", "structure": {"cell": {"a": 3.942, "c": 11.756}, "sites": [["La", "2g", 0, 0.5, 0.2591], ["Mn", "1a", 0, 0, 0], ["Mn", "1b", 0.5, 0.5, 0], ["Mn", "1c", 0.5, 0.5, 0.5], ["Rh", "1d", 0, 0, 0.5], ["P", "2g", 0, 0.5, 0.6156], ["P", "2g", 0, 0.5, 0.8832]], "relaxed_in": "r²SCAN", "before_relaxation": {"source": "a calculated one, made by putting other elements into a structure from the Materials Project or the Crystallography Open Database and relaxing it with the learned potential PET-OMat", "space_group": "P-4m2", "cell": {"a": 3.95, "c": 10.563}, "sites": [["La", "2g", 0, 0.5, 0.2444], ["Mn", "1a", 0, 0, 0], ["Mn", "1b", 0.5, 0.5, 0], ["Mn", "1c", 0.5, 0.5, 0.5], ["Rh", "1d", 0, 0, 0.5], ["P", "2g", 0, 0.5, 0.6112], ["P", "2g", 0, 0.5, 0.902]]}}, "values": {"formation_energy_eV_per_atom": -1.069, "energy_above_hull_meV_per_atom": 52, "cohesive_energy_eV_per_atom": 4.72, "band_gap_eV": 0.0, "states_at_fermi_level_per_eV_per_atom": 0.48, "unenhanced_sommerfeld_coefficient_mJ_per_K2_per_mol_of_atoms": 1.13, "density_g_per_cm3": 6.08, "volume_Å3_per_atom": 18.27, "magnetic_order": "ferrimagnetic", "kind_of_order_is_decided_in_this_method": false, "net_moment_μB_per_formula_unit": 3.75, "dimensions_of_bonding": 3, "is_polar": false, "nearest_neighbours_Å": {"Mn–P": 2.39, "Rh–P": 2.39, "La–P": 3.15}, "neighbours": {"La": "8 P (4 at 3.15 and 4 at 3.25 Å), 6 Mn (2 at 3.45 and 4 at 3.63 Å), 2 Rh at 3.45 Å and 4 La at 3.94 Å [distorted LaP₈ cube]", "Mn1 and Mn2": "4 P at 2.40 Å, 4 Mn at 2.79 Å and 4 La at 3.63 Å [MnP₄ tetrahedron]", "Mn3": "4 P at 2.39 Å, 4 Rh at 2.79 Å and 4 La at 3.45 Å [MnP₄ tetrahedron]", "Rh": "4 P at 2.39 Å, 4 Mn at 2.79 Å and 4 La at 3.45 Å [RhP₄ tetrahedron]", "P1": "2 Mn at 2.39 Å, 2 Rh at 2.39 Å and 4 La at 3.15 Å", "P2": "4 Mn at 2.40 Å and 4 La at 3.25 Å"}, "shortest_distances_of_other_pairs_Å": {"Rh–Rh": 3.94}, "lowest_mixture_of_other_formulas": [{"formula": "LaP", "space_group": "Fm-3m", "share_of_atoms": 0.4, "formation_energy_eV_per_atom": -1.823, "structure_is_from": "the Materials Project"}, {"formula": "Mn2P", "space_group": "Pnma", "share_of_atoms": 0.3, "formation_energy_eV_per_atom": -0.553, "structure_is_by_analogy": true}, {"formula": "MnRhP", "space_group": "Pnma", "share_of_atoms": 0.3, "formation_energy_eV_per_atom": -0.752, "structure_is_by_analogy": true}], "energy_above_that_mixture_meV_per_atom": 52}, "notes_on_the_results": {"notes": ["Through its 8 P, La shares faces with 4 La, edges with 4 La, 6 Mn and 2 Rh, and corners with 12 Mn and 4 Rh. Through their 4 P, Mn1 and Mn2 each share edges with 4 La and 4 Mn, and corners with 8 La and 4 Mn (Mn–P–Mn 110°). Through its 4 P, Mn3 shares edges with 4 La and 4 Rh, and corners with 8 La and 4 Mn (Mn–P–Mn 111°). Through its 4 P, Rh shares edges with 4 La and 4 Mn, and corners with 8 La and 4 Rh (Rh–P–Rh 111°).", "The formation energy is relative to double hcp La, antiferromagnetic δ-Mn (lower in r²SCAN than its usual form), fcc Rh and black P (measured enthalpies usually start from red P or else from white P, which lies higher).", "The Mn₂P in the mixture lies 18 meV per atom below a measured form, which is in space group P-62m (COD 1539073).", "The magnetic order is undecided, since the lowest states are too close to rank with confidence."]}, "run_times": {"relaxation_and_ground_state": ["r²SCAN single point (10 atoms, 64 k-points, spin-polarised): 3.0 min on 4 vCPUs (AMD EPYC).", "r²SCAN relaxation, 5 runs (spin-polarised): from 14 s (10 atoms, 196 k-points, 4 steps) to 50 s (20 atoms, 120 k-points, 6 steps) on 16 vCPUs (AMD EPYC), summing to 2.9 min.", "r²SCAN single point, 8 runs (10 atoms, 256 k-points, spin-polarised, light settings): 19 to 43 s each on 4 vCPUs (AMD EPYC), summing to 3.5 min.", "r²SCAN single point, 14 runs (spin-polarised): from 16 s (20 atoms, 128 k-points, light settings) to 53 s (20 atoms, 400 k-points) on 16 vCPUs (AMD EPYC), summing to 6.4 min.", "r²SCAN single point with band energies (10 atoms, 800 k-points, bands at 126 k-points, spin-polarised): 29 s on 16 vCPUs (AMD EPYC).", "Together these used 3.0 vCPU-hours."]}}